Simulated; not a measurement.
{"formula": "V2N", "space_group": "Pbcn", "property": "Bader charges", "method": {"name": "r²SCAN, with Bader's analysis of the density", "program": "our DFT code", "known_error": "In our tests on over 100 crystals, our DFT code's and VASP's mean charges of an element differed by 0.01 e in the median, and by about 0.3 e at most, in perchlorates, where our DFT code's match a calculation with all the electrons."}, "notes": ["A Bader charge is not an oxidation state: in a salt it's usually smaller, and in an alloy it also counts how the atoms share the space.", "Our own script averages the atoms' charges, and gives any maximum of the density on a bond between two like atoms of a non-metal or metalloid to those atoms.", "Electrons between the atoms, as in an electride, count as an atom's unless the density has a maximum there."], "structure": {"cell": {"a": 4.489, "b": 5.681, "c": 4.855}, "sites": [["V", "8d", 0.2441, 0.1212, 0.0811], ["N", "4c", 0, 0.3753, 0.25]], "relaxed_in": "r²SCAN", "starting_structure": "a calculated one from the Alexandria database"}, "values": {"mean_charges_e": {"V": 0.89, "N": -1.78}, "mean_basin_volumes_Å3": {"V": 10.7, "N": 9.5}}, "ground_state": {"method": "r²SCAN", "program": "our DFT code", "energy_above_hull_meV_per_atom": 0, "magnetic_order": "none"}, "run_times": {"this_property": ["Our DFT code, r²SCAN single point with Bader charges (12 atoms, 672 k-points): 38 s on 4 vCPUs (AMD EPYC)."]}}